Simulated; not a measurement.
{"formula": "Ca5V3O13", "space_group": "P6_3/m", "property": "orbital make-up of the electronic states", "method": {"name": "r²SCAN, with Löwdin's projections of the states", "program": "our DFT code", "known_error": "In our tests on 61 crystals, our DFT code and VASP agreed within 0.05 eV on a centre and 1 point on a share nine times in ten, but another choice of orbitals often changes a share by 10 to 60% of itself, and typically moves a centre by 0.1 eV, or by 0.3 for an early metal's d and 0.7 for a metal's p."}, "notes": ["Our DFT code projects the states on free atoms' orbitals, made orthogonal by Löwdin's method, and our own script averages over energy, so counts and shares are approximate.", "A shell's centre is the mean energy of the middle 80% of its filled states, over all its element's atoms, and its marks are the means around their 10% and 90% points. Its count includes its share of the bonds, so a formally empty shell has one too.", "What a shell has below the lowest energy that is counted, as in the 2s bands of N, O and F, is left out, so its count can be short.", "Energies are from the valence-band top, and states are counted down to −12 eV. A shell may have gaps between its marks, so its centre is a mean and needn't be a level. Weight in a distant band can pull a mark far out, and the centre too.", "The shares of the highest filled and the lowest empty state are means over any states that are degenerate with them. Those within 0.3 eV can differ, since a flatter band nearby can outweigh that state.", "The rest of the states lies in shells that aren't named, such as most elements' outer s, or in no orbital, as between the atoms. Most metals' empty p shells aren't projected on, so their neighbours' counts and shares take in part of that weight.", "The empty d shell of Ca is projected on for the shares, and not for the counts.", "The d shell of Ca is wide enough to take in part of the neighbours' states, so its weight in the filled states can be too high.", "The remaining notes are on the crystal's structure and ground state.", "Where the moments lie on non-metals, the gap in r²SCAN can be far narrower than a hybrid functional's.", "r²SCAN can choose the wrong magnetic order, or give one to a crystal that really has none."], "values": {"filled_shells": {"V 3d": {"electrons_per_atom": 3.0, "centre_eV": -2.77, "lower_mark_eV": -3.3, "upper_mark_eV": -1.9}, "O 2p": {"electrons_per_atom": 5.0, "centre_eV": -1.61, "lower_mark_eV": -3.1, "upper_mark_eV": -0.3}}, "shares_within_0.3_eV_of_the_valence_band_top_percent": {"O 2p": 96, "Ca 3d": 2, "V 3d": 1, "the rest": 2}, "shares_within_0.3_eV_of_the_conduction_band_bottom_percent": {"O 2p": 88, "Ca 3d": 8, "V 3d": 1, "the rest": 3}, "shares_of_the_highest_filled_state_percent": {"O 2p": 97, "Ca 3d": 1, "V 3d": 1, "the rest": 1}, "shares_of_the_lowest_empty_state_percent": {"O 2p": 86, "Ca 3d": 9, "V 3d": 1, "the rest": 3}}, "structure": {"cell": {"a": 9.858, "c": 6.892}, "sites": [["Ca", "4f", "1/3", "2/3", 0.0026], ["Ca", "6h", 0.2527, 0.0123, 0.25], ["V", "6h", 0.4032, 0.3728, 0.25], ["O", "2a", 0, 0, 0.25], ["O", "6h", 0.1655, 0.6657, 0.25], ["O", "6h", 0.5312, 0.1365, 0.25], ["O", "12i", 0.0885, 0.3392, 0.5548]], "relaxed_in": "r²SCAN", "starting_structure": "a calculated one from the Alexandria database"}, "ground_state": {"method": "r²SCAN", "program": "our DFT code", "energy_above_hull_meV_per_atom": 9, "magnetic_order": "antiferromagnetic"}, "run_times": {"this_property": ["Our DFT code, r²SCAN single point with density of states, 2 runs (42 atoms, 36 k-points, 392-point k-mesh for the density of states, spin-polarised): 3.0 to 3.8 min each on 16 vCPUs (AMD EPYC).", "Of these, the runs added for the analysis of the shells (methods run: r²SCAN) used 61 vCPU-minutes.", "Of these, the runs added for the analysis of the band edges (methods run: r²SCAN) used 49 vCPU-minutes.", "A calculation may also rest on runs that weren't added for it."]}}